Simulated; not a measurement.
{"material": "Cmce CoGe₂(201) on Pmmn Cu₃Al(021)", "family": "joints between two conductors", "design": {"substrate": "Cu3Al", "film": "CoGe2", "fit": 1}, "method": "One abrupt interface between two stoichiometric slabs in vacuum, at 0 K, with the film strained to the substrate. Indices are on the axes of each space group's standard setting. Each crystal was relaxed beforehand in r²SCAN+rVV10 in VASP. The learned potential PET-MAD ranked its faces and endings, and with D3 chose the arrangement, and but for magnetic metals and some other magnets set the film's thinning and inner displacements and each slab's far face, which DFT holds as they are. r²SCAN+rVV10 in our DFT code (PAW, 480 eV, dipole correction) relaxed up to 6 Å on each side of the interface, and the same atoms of each slab alone, for up to three pairs of endings. The values are those of the pair with the highest work of separation less the cost of its two cuts, which is the potential's less what the bare slabs gain in DFT.", "check_against_measurements": {"summary": "The works were compared with published values for 30 pairs. The 6 pairs of solid elements, whose values rest on estimated surface energies, were 0.27 J/m² off (root mean square), but the 24 of a metal on a carbide, nitride or boride, mostly measured as liquid drops and then raised by 28% (the median by which the solid metals' calculated surface energies exceed their liquids' measured surface tensions), were 1.3 J/m² too high on average, and their differences hardly beat predicting none (1.15 against 1.26 J/m²). The work functions of 41 faces, nearly all of elements, were 0.31 eV off, and 0.11 eV too low on average. Works between other compounds, and the distance, are unchecked. About a fifth of the library was added after this comparison: most of its magnets, ordered alloys and semimetals, every crystal of over 24 atoms, and those with Pr, Nd or a noble gas.", "properties": {"work of separation": {"bar": "missed, with an error in a change of 1.18 J/m², against a bar of 0.45 and 1.44 for predicting no change", "least_change_taken_as_resolved": "1.45 J/m²"}, "contact potential": {"bar": "missed, with an error in a change of 0.41 eV, against a bar of 0.30 and 0.82 for predicting no change", "least_change_taken_as_resolved": "0.45 eV"}}}, "warnings": ["Nothing tests how far the two crystals would react in time, or whether this interface could be grown. Other faces, endings or oxygen contents can give very different values."], "substrate": {"formula": "Cu3Al", "space_group": "Pmmn", "lattice_lengths_A": [4.175, 5.096, 4.498], "face": "(021)", "cells_in_the_ending": 1, "outer_planes_before_relaxing": "Cu₃Al, Cu₃Al at 0.7 Å, Cu₃Al at 2.2 Å, Cu₃Al at 2.9 Å", "on_the_relaxed_bare_face": "each element's outermost atom lies at a depth of 0.0 Å for Al and 0.0 Å for Cu", "bare_work_function_eV": 4.77}, "film": {"formula": "CoGe2", "space_group": "Cmce", "lattice_lengths_A": [10.748, 5.582, 5.584], "face": "(201)", "cells_in_the_ending": 1, "outer_planes_before_relaxing": "CoGe, CoGe₂ at 0.4 Å, Ge at 0.7 Å, CoGe at 2.1 Å", "on_the_relaxed_bare_face": "each element's outermost atom lies at a depth of 0.0 Å for Ge and 0.3 Å for Co", "note": "The lattice lengths are the unstrained crystal's, and the bare levels the strained film's.", "bare_work_function_eV": 4.81}, "fit": "2 cells of CoGe₂(201) on 2 of Cu₃Al(021), with [1-1-2] along [100], in 86.3 Å² and 168 atoms; the film is strained by +2.1% and −2.3% in the plane and +0.3% along its normal", "values": {"work_of_separation_J_per_m2": 2.42, "shortest_distance_across_A": 2.32, "contact_potential_eV": 0.04}, "standard_errors": {}, "definitions": {"work_of_separation_J_per_m2": "The energy to part the interface into two relaxed slabs, with the film still strained.", "shortest_distance_across_A": "The shortest distance between an atom of the substrate and one of the film.", "contact_potential_eV": "The film's work function less the substrate's, on the bare faces that join."}, "search": ["the learned potential PET-MAD, with D3's dispersion, relaxed 32 placings, and has a work of separation of 2.72 J/m² for this one", "Cu₃Al ends, before relaxing and in one cell of its face, in Cu₃Al, Cu₃Al at 0.7 Å, Cu₃Al at 2.2 Å, Cu₃Al at 2.9 Å", "CoGe₂ ends, before relaxing and in one cell of its face, in CoGe, CoGe₂ at 0.4 Å, Ge at 0.7 Å, CoGe at 2.1 Å"], "other_endings": [], "bonding": "shortest distance across 2.32 Å (Co–Al, the film's atom first); contacts within 1.17 times their covalent radii and 0.7 Å of both atoms' shortest: Co–Al 3.5 per nm² at 2.32–2.67 Å, Ge–Cu 18.5 per nm² at 2.32–2.94 Å, Co–Cu 10.4 per nm² at 2.41–2.94 Å, Ge–Al 3.5 per nm² at 2.56–2.75 Å", "structure": {"cell_A": [[-8.35, 0.0, 0.0], [-4.175, -10.339, 0.0], [0.0, 0.0, 38.4]], "symbols": "Cu Cu Al Cu Cu Al Cu Cu Cu Cu Al Cu Cu Al Cu Cu Cu Cu Al Cu Cu Al Cu Cu Cu Cu Al Cu Cu Al Cu Cu Cu Cu Al Cu Cu Al Cu Cu Cu Cu Al Cu Cu Al Cu Cu Cu Cu Al Cu Cu Al Cu Cu Cu Cu Al Cu Cu Al Cu Cu Cu Cu Al Cu Cu Al Cu Cu Cu Cu Al Cu Cu Al Cu Cu Cu Cu Al Cu Cu Al Cu Cu Cu Cu Al Cu Cu Al Cu Cu Ge Co Ge Ge Co Ge Ge Co Ge Ge Co Ge Ge Co Ge Ge Co Ge Ge Co Ge Ge Co Ge Ge Co Ge Ge Co Ge Ge Co Ge Ge Co Ge Ge Co Ge Ge Co Ge Ge Co Ge Ge Co Ge Ge Co Ge Ge Co Ge Ge Co Ge Ge Co Ge Ge Co Ge Ge Co Ge Ge Co Ge Ge Co Ge", "substrate_atoms": 96, "positions_from_the_learned_potential_A": [[-8.35, -6.96, 7.55], [-8.35, -4.38, 7.56], [-8.35, -1.8, 7.51], [-8.35, -9.57, 7.59], [-6.26, -0.51, 8.13], [-6.27, -8.27, 8.04], [-6.26, -5.67, 8.15], [-6.26, -3.1, 8.13], [-8.35, -0.51, 9.7], [-8.35, -8.27, 9.71], [-8.35, -5.67, 9.67], [-8.35, -3.09, 9.71], [-6.26, -4.38, 10.38], [-6.26, -1.8, 10.37], [-6.26, -9.54, 10.36], [-6.26, -6.99, 10.36], [-8.35, -4.39, 11.87], [-8.35, -1.8, 11.88], [-8.35, -9.55, 11.87], [-8.35, -6.97, 11.87], [-6.26, -8.24, 12.56], [-6.26, -5.66, 12.57], [-6.26, -3.07, 12.57], [-6.26, -0.5, 12.57], [-8.35, -8.29, 14.06], [-8.35, -5.72, 14.07], [-8.35, -3.14, 14.07], [-8.35, -0.55, 14.07], [-6.26, -1.82, 14.75], [-6.26, -9.59, 14.73], [-6.27, -6.99, 14.75], [-6.26, -4.4, 14.75], [-8.33, -1.83, 16.3], [-8.35, -9.58, 16.24], [-8.36, -6.99, 16.3], [-8.36, -4.4, 16.26], [-6.26, -5.66, 16.88], [-6.25, -3.16, 16.94], [-6.26, -0.49, 16.89], [-6.27, -8.33, 16.89], [-8.34, -5.6, 18.44], [-8.33, -3.08, 18.53], [-8.34, -0.5, 18.56], [-8.36, -8.36, 18.52], [-6.27, -9.61, 19.03], [-6.29, -7.01, 18.88], [-6.28, -4.51, 19.2], [-6.26, -1.76, 18.93], [-4.18, -6.96, 7.55], [-4.18, -4.38, 7.56], [-4.18, -1.8, 7.51], [-4.18, -9.57, 7.59], [-2.09, -0.51, 8.13], [-10.44, -8.27, 8.04], [-10.44, -5.67, 8.15], [-2.09, -3.1, 8.13], [-4.18, -0.51, 9.7], [-4.18, -8.27, 9.71], [-4.18, -5.67, 9.67], [-4.18, -3.09, 9.71], [-2.09, -4.38, 10.38], [-2.09, -1.8, 10.37], [-10.44, -9.54, 10.36], [-10.44, -6.99, 10.36], [-4.18, -4.39, 11.87], [-4.17, -1.8, 11.88], [-4.18, -9.55, 11.87], [-4.18, -6.97, 11.87], [-10.44, -8.24, 12.56], [-10.44, -5.66, 12.57], [-2.09, -3.07, 12.57], [-2.09, -0.5, 12.57], [-4.18, -8.29, 14.06], [-4.18, -5.72, 14.07], [-4.18, -3.14, 14.07], [-4.18, -0.55, 14.07], [-2.08, -1.83, 14.75], [-10.44, -9.56, 14.75], [-10.44, -6.98, 14.78], [-2.09, -4.42, 14.77], [-4.18, -1.84, 16.26], [-4.18, -9.58, 16.26], [-4.18, -6.98, 16.28], [-4.17, -4.43, 16.3], [-10.45, -5.68, 16.98], [-2.09, -3.14, 16.94], [-2.07, -0.55, 16.89], [-10.45, -8.28, 16.95], [-4.16, -5.73, 18.6], [-4.19, -3.13, 18.53], [-4.18, -0.53, 18.42], [-4.16, -8.29, 18.47], [-10.43, -9.58, 19.13], [-10.27, -6.91, 19.09], [-2.11, -4.37, 19.17], [-2.15, -1.82, 18.99], [-3.05, -1.3, 30.89], [-9.17, -2.07, 30.58], [-4.73, -7.93, 30.71], [-7.76, -0.14, 30.65], [-5.4, -0.81, 30.49], [-2.39, -3.84, 30.44], [-4.49, -2.51, 29.11], [-3.7, -0.18, 28.69], [-6.5, -8.55, 28.72], [-1.36, -0.79, 28.7], [-4.15, -9.2, 28.58], [-4.1, -5.27, 28.39], [-4.64, -7.33, 27.11], [-4.58, -3.42, 26.81], [-2.21, -4.08, 26.77], [-3.2, -1.48, 26.75], [-9.18, -2.11, 26.71], [-4.3, -10.17, 26.39], [-6.16, -8.97, 25.21], [-7.53, -1.52, 24.9], [-4.05, -4.72, 24.84], [-5.15, -2.14, 24.84], [-3.78, -0.2, 24.76], [-1.64, -1.46, 24.49], [-2.19, -3.52, 23.23], [-6.32, -9.91, 22.98], [-8.09, -0.27, 22.91], [-4.95, -7.98, 22.97], [-4.64, -3.48, 22.9], [-3.89, -1.16, 22.5], [-3.6, -5.13, 21.1], [-2.98, -2.85, 21.08], [-1.56, -0.78, 21.03], [-6.95, -8.56, 21.07], [-7.58, -1.56, 20.95], [-5.37, -2.86, 20.77], [-9.31, -6.47, 30.89], [-7.08, -7.24, 30.58], [-6.82, -2.76, 30.71], [-5.67, -5.31, 30.65], [-3.31, -5.98, 30.49], [-8.65, -9.01, 30.44], [-10.76, -7.68, 29.11], [-9.97, -5.35, 28.69], [-8.59, -3.38, 28.72], [-7.62, -5.96, 28.7], [-6.24, -4.03, 28.58], [-6.19, -0.1, 28.39], [-6.73, -2.16, 27.11], [-10.84, -8.59, 26.81], [-8.47, -9.25, 26.77], [-9.46, -6.65, 26.75], [-7.1, -7.28, 26.71], [-6.39, -5.0, 26.39], [-8.24, -3.81, 25.18], [-5.44, -6.67, 24.91], [-10.33, -9.9, 24.87], [-3.06, -7.3, 24.84], [-10.02, -5.36, 24.75], [-7.89, -6.61, 24.48], [-8.49, -8.67, 23.26], [-8.39, -4.79, 22.9], [-6.0, -5.42, 22.89], [-7.02, -2.84, 22.93], [-10.93, -8.66, 22.89], [-10.19, -6.34, 22.48], [-5.78, -0.01, 21.35], [-9.31, -8.04, 21.01], [-7.86, -6.01, 20.9], [-8.98, -3.45, 20.94], [-5.37, -6.67, 20.97], [-3.43, -8.1, 20.77]], "relaxed_positions_A": [[-8.35, -6.96, 7.55], [-8.35, -4.38, 7.56], [-8.35, -1.8, 7.51], [-8.35, -9.57, 7.59], [-6.26, -0.51, 8.13], [-6.27, -8.27, 8.04], [-6.26, -5.67, 8.15], [-6.26, -3.1, 8.13], [-8.35, -0.51, 9.7], [-8.35, -8.27, 9.71], [-8.35, -5.67, 9.67], [-8.35, -3.09, 9.71], [-6.26, -4.38, 10.38], [-6.26, -1.8, 10.37], [-6.26, -9.54, 10.36], [-6.26, -6.99, 10.36], [-8.35, -4.39, 11.87], [-8.35, -1.8, 11.88], [-8.35, -9.55, 11.87], [-8.35, -6.97, 11.87], [-6.26, -8.24, 12.56], [-6.26, -5.66, 12.57], [-6.26, -3.07, 12.57], [-6.26, -0.5, 12.57], [-8.35, -8.29, 14.06], [-8.35, -5.72, 14.07], [-8.35, -3.14, 14.07], [-8.35, -0.55, 14.07], [-6.26, -1.82, 14.75], [-6.26, -9.59, 14.73], [-6.27, -6.98, 14.77], [-6.25, -4.4, 14.76], [-8.33, -1.83, 16.3], [-8.35, -9.59, 16.25], [-8.36, -6.99, 16.31], [-8.36, -4.41, 16.28], [-6.26, -5.67, 16.9], [-6.26, -3.16, 16.95], [-6.27, -0.5, 16.91], [-6.27, -8.33, 16.9], [-8.34, -5.6, 18.48], [-8.33, -3.1, 18.58], [-8.35, -0.53, 18.58], [-8.37, -8.38, 18.54], [-6.28, -9.62, 19.03], [-6.3, -7.04, 18.9], [-6.26, -4.52, 19.23], [-6.25, -1.8, 18.94], [-4.18, -6.96, 7.55], [-4.18, -4.38, 7.56], [-4.18, -1.8, 7.51], [-4.18, -9.57, 7.59], [-2.09, -0.51, 8.13], [-10.44, -8.27, 8.04], [-10.44, -5.67, 8.15], [-2.09, -3.1, 8.13], [-4.18, -0.51, 9.7], [-4.18, -8.27, 9.71], [-4.18, -5.67, 9.67], [-4.18, -3.09, 9.71], [-2.09, -4.38, 10.38], [-2.09, -1.8, 10.37], [-10.44, -9.54, 10.36], [-10.44, -6.99, 10.36], [-4.18, -4.39, 11.87], [-4.17, -1.8, 11.88], [-4.18, -9.55, 11.87], [-4.18, -6.97, 11.87], [-10.44, -8.24, 12.56], [-10.44, -5.66, 12.57], [-2.09, -3.07, 12.57], [-2.09, -0.5, 12.57], [-4.18, -8.29, 14.06], [-4.18, -5.72, 14.07], [-4.18, -3.14, 14.07], [-4.18, -0.55, 14.07], [-2.09, -1.83, 14.75], [-10.44, -9.56, 14.75], [-10.44, -6.97, 14.79], [-2.1, -4.42, 14.78], [-4.18, -1.85, 16.27], [-4.18, -9.59, 16.3], [-4.18, -6.99, 16.31], [-4.16, -4.43, 16.32], [-10.46, -5.68, 17.0], [-2.08, -3.13, 16.96], [-2.07, -0.55, 16.9], [-10.45, -8.3, 16.98], [-4.15, -5.72, 18.64], [-4.18, -3.14, 18.56], [-4.19, -0.55, 18.42], [-4.16, -8.3, 18.52], [-10.43, -9.61, 19.16], [-10.28, -6.92, 19.09], [-2.1, -4.35, 19.21], [-2.16, -1.81, 19.02], [-3.09, -1.32, 30.97], [-9.21, -2.08, 30.66], [-4.76, -7.94, 30.78], [-7.8, -0.16, 30.73], [-5.44, -0.82, 30.57], [-2.43, -3.86, 30.52], [-4.53, -2.53, 29.19], [-3.74, -0.2, 28.77], [-6.54, -8.57, 28.8], [-1.4, -0.8, 28.78], [-4.18, -9.22, 28.66], [-4.13, -5.29, 28.47], [-4.68, -7.35, 27.19], [-4.61, -3.43, 26.89], [-2.24, -4.09, 26.84], [-3.24, -1.5, 26.82], [-9.22, -2.13, 26.79], [-4.34, -10.18, 26.47], [-6.18, -8.97, 25.29], [-7.57, -1.51, 24.98], [-4.07, -4.72, 24.91], [-5.17, -2.14, 24.91], [-3.77, -0.2, 24.82], [-1.66, -1.46, 24.56], [-2.2, -3.51, 23.29], [-6.35, -9.88, 23.01], [-8.09, -0.25, 22.98], [-4.95, -7.97, 23.03], [-4.63, -3.44, 22.94], [-3.9, -1.16, 22.54], [-3.62, -5.09, 21.19], [-2.95, -2.84, 21.11], [-1.55, -0.81, 21.1], [-6.94, -8.54, 21.1], [-7.57, -1.52, 20.94], [-5.35, -2.83, 20.82], [-9.35, -6.49, 30.97], [-7.12, -7.25, 30.66], [-6.85, -2.77, 30.78], [-5.71, -5.33, 30.73], [-3.35, -5.99, 30.57], [-8.69, -9.03, 30.52], [-10.79, -7.7, 29.19], [-10.0, -5.37, 28.77], [-8.63, -3.4, 28.8], [-7.66, -5.97, 28.78], [-6.27, -4.05, 28.66], [-6.22, -0.12, 28.47], [-6.76, -2.18, 27.19], [-10.87, -8.6, 26.89], [-8.51, -9.26, 26.84], [-9.5, -6.67, 26.82], [-7.13, -7.3, 26.79], [-6.42, -5.01, 26.47], [-8.26, -3.8, 25.25], [-5.47, -6.67, 24.99], [-10.34, -9.9, 24.93], [-3.07, -7.3, 24.91], [-10.02, -5.35, 24.79], [-7.91, -6.61, 24.54], [-8.49, -8.67, 23.32], [-8.39, -4.78, 22.94], [-5.99, -5.4, 22.98], [-7.03, -2.81, 23.0], [-10.89, -8.63, 22.93], [-10.18, -6.34, 22.52], [-5.81, 0.04, 21.42], [-9.3, -8.0, 20.99], [-7.83, -6.0, 20.95], [-8.97, -3.42, 21.01], [-5.36, -6.62, 20.98], [-3.42, -8.06, 20.83]], "largest_force_eV_per_A": 0.027}, "run_times": ["structure search with the learned potential PET-MAD and D3 (168 atoms): 307 s on 16 vCPUs (AMD EPYC).", "r²SCAN+rVV10 relaxation of a slab in our DFT code, 3 runs (72 to 168 atoms): 70 to 581 s each on 16 vCPUs (AMD EPYC, Intel Xeon).", "r²SCAN+rVV10 single point of a slab in our DFT code (168 atoms): 386 s on 60 vCPUs (Intel Xeon).", "r²SCAN+rVV10 single point of a slab in our DFT code, 2 runs (72 to 96 atoms): 106 to 196 s each on 16 vCPUs (AMD EPYC, Intel Xeon)."]}